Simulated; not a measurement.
{"material": "amorphous Ca₀.₈Zr₀.₂O₁.₂ on GaN", "family": "amorphous insulators on GaN and silicon carbide", "design": {"channel": "GaN", "host": "Ca", "guest": "Zr", "share": 0.2, "nitrogen": 0}, "what": "one periodic stack of amorphous Ca₀.₈Zr₀.₂O₁.₂ and GaN(0001), with two interfaces", "formula": "Ca40Ga120Zr10H18N120O69", "method": "Quenched from the melt with the learned potential PET-MAD, and partly relaxed in r²SCAN with the channel's inner planes held. The barriers use this stack's line-up, HSE06 edges for the channel, and dielectric-dependent PBE0 edges for the vibrating glass. The channel is two mirrored halves, whose backs are capped with hydrogen and face each other across a gap.", "check_against_measurements": {"summary": "Barriers for holes were compared with 18 photoemission values from three groups, mostly of simple oxides on GaN. A change of insulator within one group's values was 0.63 eV off, against 1.03 eV for predicting no change, but among the metal oxides alone it was hardly better than predicting no change. Barriers for electrons failed the same check (1.6 eV off, no better than no change), and oxynitrides, the interface's own dipole and the other properties are unchecked.", "properties": {"barrier for holes": {"bar": "missed, with an error in a change of 0.63 eV, where 0.5 was allowed and predicting no change gives 1.03", "least_change_taken_as_resolved": "0.65 eV"}}, "failed": {"barrier for electrons": "an error in a change of 1.63 eV, against a bar of 0.50 and 1.60 for predicting no change"}}, "known_limit": "Against 12 measured cases on GaN and SiC, ten of this method's conduction edges were within about 0.8 eV, as often high as low. MgO's was about 3 eV too low, and that of an oxide of Al and Ti 1.5 eV too high. So a change in the barrier for electrons between insulators was no better than predicting none.", "caveats": ["By our own rule, a cell is partly crystallised if its cations' strongest Bragg peak is over half a perfect crystal's. Glassy ones have 0.15 to 0.4 of it, and some lie between.", "The hybrid's gaps of these glasses can miss those of real films by about 2 eV either way. Silica's is 9.9 eV against a measured 8.9 (Afanas'ev and Stesmans, 2000), and MgO's barriers on GaN are 2.3 eV for holes and 0.1 for electrons, against a measured 1.2 and 2.8 (Supardan and colleagues, 2019)."], "quench_ps": 13.8, "partly_crystallised": false, "strongest_bragg_peak_of_the_cations": 0.321, "barriers_ev": {"electrons": 1.032, "holes": 1.147}, "r2scan_gap_at_one_k_point_ev": 2.358, "largest_force_left_ev_angstrom": 0.117, "structure_from_learned_potential": {"lattice_angstrom": [[9.567, 5.524, 0.0], [-9.567, 5.524, 0.0], [0.0, 0.0, 48.104]], "sites_fractional": [["Ga", 0.0038, 0.5058, 0.5837], ["Ga", 0.1674, 0.8373, 0.5835], ["Ga", 0.0005, 0.0053, 0.584], ["Ga", 0.1661, 0.3325, 0.5845], ["Ga", 0.333, 0.6688, 0.5837], ["Ga", 0.3333, 0.168, 0.5842], ["Ga", 0.5005, 0.5022, 0.5748], ["Ga", 0.6711, 0.8378, 0.5831], ["Ga", 0.5021, 0.9975, 0.5849], ["Ga", 0.6705, 0.3342, 0.5851], ["Ga", 0.8317, 0.6651, 0.5845], ["Ga", 0.8375, 0.1773, 0.584], ["N", 0.1694, 0.671, 0.57], ["N", 0.3372, 0.002, 0.5709], ["N", 0.1686, 0.1683, 0.5697], ["N", 0.3327, 0.5023, 0.5699], ["N", 0.5008, 0.8326, 0.5702], ["N", 0.5039, 0.3355, 0.5703], ["N", 0.6683, 0.6702, 0.5692], ["N", 0.8345, 0.007, 0.5703], ["N", 0.6647, 0.1665, 0.5707], ["N", 0.8338, 0.5, 0.5704], ["N", 0.9981, 0.8347, 0.5707], ["N", 0.0051, 0.3402, 0.5698], ["Ga", 0.1666, 0.6672, 0.5295], ["Ga", 0.3341, 0.9999, 0.53], ["Ga", 0.1667, 0.1667, 0.5296], ["Ga", 0.3306, 0.5001, 0.5286], ["Ga", 0.5, 0.8336, 0.5296], ["Ga", 0.5007, 0.331, 0.5288], ["Ga", 0.6694, 0.6694, 0.5283], ["Ga", 0.8342, 0.0017, 0.5297], ["Ga", 0.6663, 0.1662, 0.53], ["Ga", 0.8334, 0.4998, 0.5298], ["Ga", 1.0, 0.8339, 0.5299], ["Ga", 0.0005, 0.3342, 0.5296], ["N", 0.0, 0.5, 0.516], ["N", 0.1667, 0.8333, 0.516], ["N", 0.0, 0.0, 0.516], ["N", 0.1667, 0.3333, 0.516], ["N", 0.3333, 0.6667, 0.516], ["N", 0.3333, 0.1667, 0.516], ["N", 0.5, 0.5, 0.516], ["N", 0.6667, 0.8333, 0.516], ["N", 0.5, 0.0, 0.516], ["N", 0.6667, 0.3333, 0.516], ["N", 0.8333, 0.6667, 0.516], ["N", 0.8333, 0.1667, 0.516], ["Ga", 0.0, 0.5, 0.4753], ["Ga", 0.1667, 0.8333, 0.4753], ["Ga", 0.0, 0.0, 0.4753], ["Ga", 0.1667, 0.3333, 0.4753], ["Ga", 0.3333, 0.6667, 0.4753], ["Ga", 0.3333, 0.1667, 0.4753], ["Ga", 0.5, 0.5, 0.4753], ["Ga", 0.6667, 0.8333, 0.4753], ["Ga", 0.5, 0.0, 0.4753], ["Ga", 0.6667, 0.3333, 0.4753], ["Ga", 0.8333, 0.6667, 0.4753], ["Ga", 0.8333, 0.1667, 0.4753], ["N", 0.1667, 0.6667, 0.462], ["N", 0.3333, 1.0, 0.462], ["N", 0.1667, 0.1667, 0.462], ["N", 0.3333, 0.5, 0.462], ["N", 0.5, 0.8333, 0.462], ["N", 0.5, 0.3333, 0.462], ["N", 0.6667, 0.6667, 0.462], ["N", 0.8333, 1.0, 0.462], ["N", 0.6667, 0.1667, 0.462], ["N", 0.8333, 0.5, 0.462], ["N", 0.0, 0.8333, 0.462], ["N", 1.0, 0.3333, 0.462], ["Ga", 0.1667, 0.6667, 0.4213], ["Ga", 0.3333, 1.0, 0.4213], ["Ga", 0.1667, 0.1667, 0.4213], ["Ga", 0.3333, 0.5, 0.4213], ["Ga", 0.5, 0.8333, 0.4213], ["Ga", 0.5, 0.3333, 0.4213], ["Ga", 0.6667, 0.6667, 0.4213], ["Ga", 0.8333, 1.0, 0.4213], ["Ga", 0.6667, 0.1667, 0.4213], ["Ga", 0.8333, 0.5, 0.4213], ["Ga", 0.0, 0.8333, 0.4213], ["Ga", 1.0, 0.3333, 0.4213], ["N", 0.0, 0.5, 0.408], ["N", 0.1667, 0.8333, 0.408], ["N", 0.0, 0.0, 0.408], ["N", 0.1667, 0.3333, 0.408], ["N", 0.3333, 0.6667, 0.408], ["N", 0.3333, 0.1667, 0.408], ["N", 0.5, 0.5, 0.408], ["N", 0.6667, 0.8333, 0.408], ["N", 0.5, 0.0, 0.408], ["N", 0.6667, 0.3333, 0.408], ["N", 0.8333, 0.6667, 0.408], ["N", 0.8333, 0.1667, 0.408], ["Ga", 0.0, 0.5, 0.3673], ["Ga", 0.1667, 0.8333, 0.3673], ["Ga", 0.0, 0.0, 0.3673], ["Ga", 0.1667, 0.3333, 0.3673], ["Ga", 0.3333, 0.6667, 0.3673], ["Ga", 0.3333, 0.1667, 0.3673], ["Ga", 0.5, 0.5, 0.3673], ["Ga", 0.6667, 0.8333, 0.3673], ["Ga", 0.5, 0.0, 0.3673], ["Ga", 0.6667, 0.3333, 0.3673], ["Ga", 0.8333, 0.6667, 0.3673], ["Ga", 0.8333, 0.1667, 0.3673], ["N", 0.1667, 0.6667, 0.354], ["N", 0.3333, 1.0, 0.354], ["N", 0.1667, 0.1667, 0.354], ["N", 0.3333, 0.5, 0.354], ["N", 0.5, 0.8333, 0.354], ["N", 0.5, 0.3333, 0.354], ["N", 0.6667, 0.6667, 0.354], ["N", 0.8333, 1.0, 0.354], ["N", 0.6667, 0.1667, 0.354], ["N", 0.8333, 0.5, 0.354], ["N", 0.0, 0.8333, 0.354], ["N", 1.0, 0.3333, 0.354], ["H", 0.3333, 1.0, 0.3328], ["H", 0.1667, 0.1667, 0.3328], ["H", 0.3333, 0.5, 0.3328], ["H", 0.5, 0.8333, 0.3328], ["H", 0.6667, 0.6667, 0.3328], ["H", 0.6667, 0.1667, 0.3328], ["H", 0.8333, 0.5, 0.3328], ["H", 0.0, 0.8333, 0.3328], ["H", 1.0, 0.3333, 0.3328], ["Ga", 0.9934, 0.5087, 0.9983], ["Ga", 0.1815, 0.8393, 0.999], ["Ga", 0.9906, 0.9845, 0.9978], ["Ga", 0.167, 0.3321, 0.006], ["Ga", 0.3172, 0.644, 0.9984], ["Ga", 0.326, 0.1797, 0.9986], ["Ga", 0.5146, 0.5044, 0.9983], ["Ga", 0.6573, 0.8451, 0.9984], ["Ga", 0.4976, 0.9967, 0.0059], ["Ga", 0.6594, 0.3219, 0.9993], ["Ga", 0.8313, 0.6649, 0.9992], ["Ga", 0.8507, 0.172, 0.9976], ["N", 0.1656, 0.6657, 0.0131], ["N", 0.3382, 0.0141, 0.0133], ["N", 0.153, 0.158, 0.0139], ["N", 0.3402, 0.4938, 0.0137], ["N", 0.4826, 0.8216, 0.0136], ["N", 0.4993, 0.3326, 0.0133], ["N", 0.6691, 0.6795, 0.0123], ["N", 0.8325, 0.0005, 0.0126], ["N", 0.6732, 0.1607, 0.0122], ["N", 0.8221, 0.4928, 0.0135], ["N", 0.006, 0.8279, 0.0126], ["N", 0.0041, 0.3433, 0.0131], ["Ga", 0.1665, 0.6665, 0.0534], ["Ga", 0.3322, 0.0017, 0.0543], ["Ga", 0.1647, 0.1637, 0.0545], ["Ga", 0.3362, 0.5009, 0.0545], ["Ga", 0.4982, 0.8301, 0.0544], ["Ga", 0.5001, 0.3335, 0.0535], ["Ga", 0.6675, 0.6687, 0.0531], ["Ga", 0.8336, 1.0, 0.0531], ["Ga", 0.6693, 0.1678, 0.054], ["Ga", 0.832, 0.4995, 0.0536], ["Ga", 0.0006, 0.8322, 0.0532], ["Ga", 0.999, 0.335, 0.0542], ["N", 0.0, 0.5, 0.0673], ["N", 0.1667, 0.8333, 0.0673], ["N", 0.0, 0.0, 0.0673], ["N", 0.1667, 0.3333, 0.0673], ["N", 0.3333, 0.6667, 0.0673], ["N", 0.3333, 0.1667, 0.0673], ["N", 0.5, 0.5, 0.0673], ["N", 0.6667, 0.8333, 0.0673], ["N", 0.5, 0.0, 0.0673], ["N", 0.6667, 0.3333, 0.0673], ["N", 0.8333, 0.6667, 0.0673], ["N", 0.8333, 0.1667, 0.0673], ["Ga", 0.0, 0.5, 0.108], ["Ga", 0.1667, 0.8333, 0.108], ["Ga", 0.0, 0.0, 0.108], ["Ga", 0.1667, 0.3333, 0.108], ["Ga", 0.3333, 0.6667, 0.108], ["Ga", 0.3333, 0.1667, 0.108], ["Ga", 0.5, 0.5, 0.108], ["Ga", 0.6667, 0.8333, 0.108], ["Ga", 0.5, 0.0, 0.108], ["Ga", 0.6667, 0.3333, 0.108], ["Ga", 0.8333, 0.6667, 0.108], ["Ga", 0.8333, 0.1667, 0.108], ["N", 0.1667, 0.6667, 0.1213], ["N", 0.3333, 1.0, 0.1213], ["N", 0.1667, 0.1667, 0.1213], ["N", 0.3333, 0.5, 0.1213], ["N", 0.5, 0.8333, 0.1213], ["N", 0.5, 0.3333, 0.1213], ["N", 0.6667, 0.6667, 0.1213], ["N", 0.8333, 1.0, 0.1213], ["N", 0.6667, 0.1667, 0.1213], ["N", 0.8333, 0.5, 0.1213], ["N", 0.0, 0.8333, 0.1213], ["N", 1.0, 0.3333, 0.1213], ["Ga", 0.1667, 0.6667, 0.162], ["Ga", 0.3333, 1.0, 0.162], ["Ga", 0.1667, 0.1667, 0.162], ["Ga", 0.3333, 0.5, 0.162], ["Ga", 0.5, 0.8333, 0.162], ["Ga", 0.5, 0.3333, 0.162], ["Ga", 0.6667, 0.6667, 0.162], ["Ga", 0.8333, 1.0, 0.162], ["Ga", 0.6667, 0.1667, 0.162], ["Ga", 0.8333, 0.5, 0.162], ["Ga", 0.0, 0.8333, 0.162], ["Ga", 1.0, 0.3333, 0.162], ["N", 0.0, 0.5, 0.1753], ["N", 0.1667, 0.8333, 0.1753], ["N", 0.0, 0.0, 0.1753], ["N", 0.1667, 0.3333, 0.1753], ["N", 0.3333, 0.6667, 0.1753], ["N", 0.3333, 0.1667, 0.1753], ["N", 0.5, 0.5, 0.1753], ["N", 0.6667, 0.8333, 0.1753], ["N", 0.5, 0.0, 0.1753], ["N", 0.6667, 0.3333, 0.1753], ["N", 0.8333, 0.6667, 0.1753], ["N", 0.8333, 0.1667, 0.1753], ["Ga", 0.0, 0.5, 0.216], ["Ga", 0.1667, 0.8333, 0.216], ["Ga", 0.0, 0.0, 0.216], ["Ga", 0.1667, 0.3333, 0.216], ["Ga", 0.3333, 0.6667, 0.216], ["Ga", 0.3333, 0.1667, 0.216], ["Ga", 0.5, 0.5, 0.216], ["Ga", 0.6667, 0.8333, 0.216], ["Ga", 0.5, 0.0, 0.216], ["Ga", 0.6667, 0.3333, 0.216], ["Ga", 0.8333, 0.6667, 0.216], ["Ga", 0.8333, 0.1667, 0.216], ["N", 0.1667, 0.6667, 0.2293], ["N", 0.3333, 1.0, 0.2293], ["N", 0.1667, 0.1667, 0.2293], ["N", 0.3333, 0.5, 0.2293], ["N", 0.5, 0.8333, 0.2293], ["N", 0.5, 0.3333, 0.2293], ["N", 0.6667, 0.6667, 0.2293], ["N", 0.8333, 1.0, 0.2293], ["N", 0.6667, 0.1667, 0.2293], ["N", 0.8333, 0.5, 0.2293], ["N", 0.0, 0.8333, 0.2293], ["N", 1.0, 0.3333, 0.2293], ["H", 0.3333, 1.0, 0.2505], ["H", 0.1667, 0.1667, 0.2505], ["H", 0.3333, 0.5, 0.2505], ["H", 0.5, 0.8333, 0.2505], ["H", 0.6667, 0.6667, 0.2505], ["H", 0.6667, 0.1667, 0.2505], ["H", 0.8333, 0.5, 0.2505], ["H", 0.0, 0.8333, 0.2505], ["H", 1.0, 0.3333, 0.2505], ["O", 0.1818, 0.3376, 0.6216], ["O", 0.0129, 0.5317, 0.6222], ["Zr", 0.8399, 0.6474, 0.8249], ["Ca", 0.7371, 0.1402, 0.7635], ["O", 0.1582, 0.9725, 0.9066], ["Ca", 0.739, 0.3233, 0.8127], ["O", 0.1665, 0.6967, 0.9067], ["O", 0.0125, 0.3254, 0.7448], ["Ca", 0.0285, 0.1116, 0.9327], ["O", 0.5251, 0.1526, 0.7911], ["O", 0.3922, 0.4545, 0.8569], ["O", 0.0639, 0.4672, 0.856], ["Ca", 0.6001, 0.561, 0.8822], ["O", 0.911, 0.2068, 0.9602], ["Ca", 0.1805, 0.1759, 0.6467], ["Zr", 0.2701, 0.8875, 0.8846], ["Ca", 0.164, 0.6555, 0.8238], ["O", 0.0232, 0.0719, 0.8483], ["Ca", 0.0346, 0.7629, 0.9404], ["O", 0.4634, 0.5559, 0.7766], ["Ca", 0.4882, 0.1461, 0.6458], ["O", 0.9525, 0.5663, 0.8016], ["O", 0.3498, 0.7949, 0.8582], ["O", 0.8081, 0.2307, 0.6788], ["O", 0.3486, 0.18, 0.6216], ["O", 0.6199, 0.8915, 0.9627], ["O", 0.7506, 0.4635, 0.8509], ["Ca", 0.5547, 0.3666, 0.7654], ["O", 0.0639, 0.7494, 0.6758], ["O", 0.819, 0.6493, 0.9615], ["O", 0.8101, 0.6413, 0.9081], ["O", 0.2259, 0.0134, 0.7477], ["Zr", 0.4341, 0.7172, 0.768], ["Zr", 0.3808, 0.0035, 0.7634], ["Ca", 0.2441, 0.1367, 0.7093], ["Ca", 0.2083, 0.6464, 0.7119], ["Ca", 0.7278, 0.7823, 0.9394], ["O", 0.9193, 0.8304, 0.7994], ["O", 0.5568, 0.5087, 0.9613], ["O", 0.0266, 0.6181, 0.7384], ["Ca", 0.8368, 0.0515, 0.6472], ["O", 0.5371, 0.3679, 0.9106], ["Ca", 0.6166, 0.2524, 0.8798], ["O", 0.8873, 0.7965, 0.7324], ["O", 0.3594, 0.3115, 0.739], ["Zr", 0.4413, 0.4618, 0.7063], ["Ca", 0.8123, 0.9142, 0.7096], ["Ca", 0.817, 0.9532, 0.8177], ["O", 0.2876, 0.2141, 0.9626], ["Ca", 0.2482, 0.2298, 0.8725], ["Ca", 0.2756, 0.4889, 0.6535], ["Ca", 0.6509, 0.2979, 0.7063], ["Zr", 0.5153, 0.8173, 0.6452], ["O", 0.5479, 0.0978, 0.7339], ["Ca", 0.9295, 0.2307, 0.8515], ["Ca", 0.3817, 0.7726, 0.9386], ["O", 0.4993, 0.5757, 0.669], ["O", 0.3314, 0.0569, 0.8567], ["Ca", 0.3562, 0.0894, 0.9389], ["Ca", 0.6285, 0.4928, 0.6461], ["O", 0.2077, 0.5688, 0.7807], ["Ca", 0.5146, 0.9057, 0.7109], ["Ca", 0.0471, 0.8114, 0.7631], ["O", 0.7991, 0.3583, 0.9127], ["Ca", 0.1416, 0.9649, 0.8258], ["Ca", 0.3682, 0.4313, 0.9369], ["Ca", 0.5176, 0.5954, 0.8216], ["O", 0.6709, 0.8381, 0.6212], ["O", 0.7338, 0.7396, 0.8467], ["O", 0.6523, 0.9085, 0.6767], ["Zr", 0.1603, 0.6931, 0.6488], ["O", 0.8021, 0.6536, 0.6216], ["O", 0.2445, 0.3319, 0.6878], ["O", 0.3508, 0.8199, 0.7449], ["O", 0.8369, 0.174, 0.8058], ["Zr", 0.7121, 0.4627, 0.9374], ["O", 0.9755, 0.5349, 0.9616], ["Ca", 0.2392, 0.3953, 0.7601], ["O", 0.9921, 0.065, 0.6833], ["O", 0.4547, 0.2542, 0.6838], ["Zr", 0.9896, 0.4758, 0.766], ["O", 0.346, 0.7751, 0.6742], ["O", 0.9961, 0.0159, 0.6219], ["O", 0.7775, 0.3595, 0.7628], ["O", 0.1602, 0.8331, 0.6219], ["O", 0.6779, 0.537, 0.7988], ["O", 0.0312, 0.7608, 0.8516], ["O", 0.6344, 0.5053, 0.725], ["O", 0.8119, 0.9662, 0.9065], ["Ca", 0.7112, 0.1276, 0.9383], ["Zr", 0.8598, 0.374, 0.6483], ["Ca", 0.9708, 0.829, 0.6427], ["Ca", 0.0204, 0.2857, 0.698], ["O", 0.6326, 0.2737, 0.9614], ["O", 0.6296, 0.8484, 0.7455], ["O", 0.7772, 0.4649, 0.6733], ["O", 0.5284, 0.8127, 0.8038], ["O", 0.8497, 0.2208, 0.6211], ["Ca", 0.0495, 0.4275, 0.9364], ["Ca", 0.9269, 0.8781, 0.8801], ["Ca", 0.2752, 0.5536, 0.8792], ["O", 0.6724, 0.1054, 0.8575], ["O", 0.5099, 0.9744, 0.6242], ["O", 0.2611, 0.8869, 0.7976], ["O", 0.9607, 0.9367, 0.9611], ["O", 0.1707, 0.3276, 0.9085], ["O", 0.3311, 0.6712, 0.6229], ["Ca", 0.9439, 0.5518, 0.8812], ["O", 0.6739, 0.3322, 0.624], ["O", 0.251, 0.8726, 0.9627], ["Ca", 0.8825, 0.6281, 0.7063], ["O", 0.3619, 0.5739, 0.7262], ["Ca", 0.4723, 0.9817, 0.8274], ["Ca", 0.5985, 0.8972, 0.8835], ["Ca", 0.7053, 0.687, 0.76], ["O", 0.4917, 0.6778, 0.9068], ["O", 0.4513, 0.9811, 0.9095], ["O", 0.0824, 0.496, 0.6728], ["O", 0.2779, 0.5691, 0.9622]]}, "structure_after_r2scan": {"lattice_angstrom": [[9.567, 5.524, 0.0], [-9.567, 5.524, 0.0], [0.0, 0.0, 48.104]], "sites_fractional": [["Ga", 0.0031, 0.5044, 0.5835], ["Ga", 0.1678, 0.8359, 0.584], ["Ga", 0.0012, 0.0043, 0.5838], ["Ga", 0.1677, 0.3335, 0.585], ["Ga", 0.333, 0.6675, 0.5835], ["Ga", 0.3342, 0.1679, 0.5843], ["Ga", 0.5008, 0.5017, 0.5751], ["Ga", 0.6703, 0.8367, 0.5829], ["Ga", 0.5017, 0.9983, 0.5844], ["Ga", 0.6722, 0.3339, 0.5849], ["Ga", 0.8334, 0.6661, 0.5848], ["Ga", 0.8377, 0.1752, 0.5839], ["N", 0.1693, 0.6701, 0.57], ["N", 0.3364, 0.0012, 0.5708], ["N", 0.1695, 0.1689, 0.5699], ["N", 0.3333, 0.502, 0.5697], ["N", 0.5004, 0.8328, 0.5701], ["N", 0.5048, 0.3352, 0.5703], ["N", 0.669, 0.6697, 0.5693], ["N", 0.8346, 0.0055, 0.5702], ["N", 0.6659, 0.1661, 0.5705], ["N", 0.8345, 0.5007, 0.5703], ["N", 0.9997, 0.8346, 0.5707], ["N", 0.0054, 0.3391, 0.57], ["Ga", 0.1666, 0.6672, 0.5296], ["Ga", 0.3337, 0.9997, 0.53], ["Ga", 0.1668, 0.1669, 0.5298], ["Ga", 0.3306, 0.5, 0.5287], ["Ga", 0.4999, 0.8336, 0.5296], ["Ga", 0.5008, 0.331, 0.529], ["Ga", 0.6695, 0.6693, 0.5285], ["Ga", 0.8342, 0.0016, 0.5297], ["Ga", 0.6665, 0.1662, 0.5299], ["Ga", 0.8335, 0.5001, 0.5299], ["Ga", 0.0002, 0.8338, 0.5301], ["Ga", 0.0007, 0.3341, 0.5298], ["N", 0.0, 0.5, 0.516], ["N", 0.1667, 0.8333, 0.516], ["N", 0.0, 0.0, 0.516], ["N", 0.1667, 0.3333, 0.516], ["N", 0.3333, 0.6667, 0.516], ["N", 0.3333, 0.1667, 0.516], ["N", 0.5, 0.5, 0.516], ["N", 0.6667, 0.8333, 0.516], ["N", 0.5, 0.0, 0.516], ["N", 0.6667, 0.3333, 0.516], ["N", 0.8333, 0.6667, 0.516], ["N", 0.8333, 0.1667, 0.516], ["Ga", 0.0, 0.5, 0.4753], ["Ga", 0.1667, 0.8333, 0.4753], ["Ga", 0.0, 0.0, 0.4753], ["Ga", 0.1667, 0.3333, 0.4753], ["Ga", 0.3333, 0.6667, 0.4753], ["Ga", 0.3333, 0.1667, 0.4753], ["Ga", 0.5, 0.5, 0.4753], ["Ga", 0.6667, 0.8333, 0.4753], ["Ga", 0.5, 0.0, 0.4753], ["Ga", 0.6667, 0.3333, 0.4753], ["Ga", 0.8333, 0.6667, 0.4753], ["Ga", 0.8333, 0.1667, 0.4753], ["N", 0.1667, 0.6667, 0.462], ["N", 0.3333, 1.0, 0.462], ["N", 0.1667, 0.1667, 0.462], ["N", 0.3333, 0.5, 0.462], ["N", 0.5, 0.8333, 0.462], ["N", 0.5, 0.3333, 0.462], ["N", 0.6667, 0.6667, 0.462], ["N", 0.8333, 1.0, 0.462], ["N", 0.6667, 0.1667, 0.462], ["N", 0.8333, 0.5, 0.462], ["N", 0.0, 0.8333, 0.462], ["N", 1.0, 0.3333, 0.462], ["Ga", 0.1667, 0.6667, 0.4213], ["Ga", 0.3333, 1.0, 0.4213], ["Ga", 0.1667, 0.1667, 0.4213], ["Ga", 0.3333, 0.5, 0.4213], ["Ga", 0.5, 0.8333, 0.4213], ["Ga", 0.5, 0.3333, 0.4213], ["Ga", 0.6667, 0.6667, 0.4213], ["Ga", 0.8333, 1.0, 0.4213], ["Ga", 0.6667, 0.1667, 0.4213], ["Ga", 0.8333, 0.5, 0.4213], ["Ga", 0.0, 0.8333, 0.4213], ["Ga", 1.0, 0.3333, 0.4213], ["N", 0.0, 0.5, 0.408], ["N", 0.1667, 0.8333, 0.408], ["N", 0.0, 0.0, 0.408], ["N", 0.1667, 0.3333, 0.408], ["N", 0.3333, 0.6667, 0.408], ["N", 0.3333, 0.1667, 0.408], ["N", 0.5, 0.5, 0.408], ["N", 0.6667, 0.8333, 0.408], ["N", 0.5, 0.0, 0.408], ["N", 0.6667, 0.3333, 0.408], ["N", 0.8333, 0.6667, 0.408], ["N", 0.8333, 0.1667, 0.408], ["Ga", 0.0, 0.5, 0.3673], ["Ga", 0.1667, 0.8333, 0.3673], ["Ga", 0.0, 0.0, 0.3673], ["Ga", 0.1667, 0.3333, 0.3673], ["Ga", 0.3333, 0.6667, 0.3673], ["Ga", 0.3333, 0.1667, 0.3673], ["Ga", 0.5, 0.5, 0.3673], ["Ga", 0.6667, 0.8333, 0.3673], ["Ga", 0.5, 0.0, 0.3673], ["Ga", 0.6667, 0.3333, 0.3673], ["Ga", 0.8333, 0.6667, 0.3673], ["Ga", 0.8333, 0.1667, 0.3673], ["N", 0.1667, 0.6667, 0.354], ["N", 0.3333, 1.0, 0.354], ["N", 0.1667, 0.1667, 0.354], ["N", 0.3333, 0.5, 0.354], ["N", 0.5, 0.8333, 0.354], ["N", 0.5, 0.3333, 0.354], ["N", 0.6667, 0.6667, 0.354], ["N", 0.8333, 1.0, 0.354], ["N", 0.6667, 0.1667, 0.354], ["N", 0.8333, 0.5, 0.354], ["N", 0.0, 0.8333, 0.354], ["N", 1.0, 0.3333, 0.354], ["H", 0.3333, 1.0, 0.3328], ["H", 0.1667, 0.1667, 0.3328], ["H", 0.3333, 0.5, 0.3328], ["H", 0.5, 0.8333, 0.3328], ["H", 0.6667, 0.6667, 0.3328], ["H", 0.6667, 0.1667, 0.3328], ["H", 0.8333, 0.5, 0.3328], ["H", 0.0, 0.8333, 0.3328], ["H", 1.0, 0.3333, 0.3328], ["Ga", 0.9936, 0.5066, 0.9987], ["Ga", 0.1793, 0.8359, 0.9991], ["Ga", 0.9903, 0.9841, 0.9973], ["Ga", 0.1671, 0.3316, 0.0058], ["Ga", 0.3169, 0.6426, 0.9985], ["Ga", 0.3271, 0.1778, 0.9985], ["Ga", 0.5127, 0.5032, 0.9982], ["Ga", 0.6563, 0.8426, 0.9982], ["Ga", 0.4971, 0.9955, 0.006], ["Ga", 0.6603, 0.3237, 1.0], ["Ga", 0.8303, 0.663, 0.9991], ["Ga", 0.8491, 0.1706, 0.9975], ["N", 0.1658, 0.6642, 0.0134], ["N", 0.3369, 0.0116, 0.0131], ["N", 0.1538, 0.1576, 0.0136], ["N", 0.3401, 0.4932, 0.0139], ["N", 0.4829, 0.821, 0.0136], ["N", 0.4991, 0.3325, 0.0134], ["N", 0.6685, 0.6776, 0.0122], ["N", 0.8316, 0.9993, 0.0124], ["N", 0.6725, 0.1606, 0.0123], ["N", 0.8233, 0.4932, 0.0138], ["N", 0.0048, 0.8268, 0.0124], ["N", 0.0034, 0.3412, 0.0131], ["Ga", 0.1666, 0.6664, 0.0535], ["Ga", 0.3321, 0.0016, 0.0542], ["Ga", 0.1645, 0.1636, 0.0542], ["Ga", 0.3361, 0.5007, 0.0544], ["Ga", 0.498, 0.8298, 0.0543], ["Ga", 0.4999, 0.3337, 0.0535], ["Ga", 0.6673, 0.6685, 0.0529], ["Ga", 0.8335, 0.9998, 0.0529], ["Ga", 0.6693, 0.1676, 0.0539], ["Ga", 0.8322, 0.4998, 0.0537], ["Ga", 0.0004, 0.8321, 0.053], ["Ga", 0.999, 0.3348, 0.054], ["N", 0.0, 0.5, 0.0673], ["N", 0.1667, 0.8333, 0.0673], ["N", 0.0, 0.0, 0.0673], ["N", 0.1667, 0.3333, 0.0673], ["N", 0.3333, 0.6667, 0.0673], ["N", 0.3333, 0.1667, 0.0673], ["N", 0.5, 0.5, 0.0673], ["N", 0.6667, 0.8333, 0.0673], ["N", 0.5, 0.0, 0.0673], ["N", 0.6667, 0.3333, 0.0673], ["N", 0.8333, 0.6667, 0.0673], ["N", 0.8333, 0.1667, 0.0673], ["Ga", 0.0, 0.5, 0.108], ["Ga", 0.1667, 0.8333, 0.108], ["Ga", 0.0, 0.0, 0.108], ["Ga", 0.1667, 0.3333, 0.108], ["Ga", 0.3333, 0.6667, 0.108], ["Ga", 0.3333, 0.1667, 0.108], ["Ga", 0.5, 0.5, 0.108], ["Ga", 0.6667, 0.8333, 0.108], ["Ga", 0.5, 0.0, 0.108], ["Ga", 0.6667, 0.3333, 0.108], ["Ga", 0.8333, 0.6667, 0.108], ["Ga", 0.8333, 0.1667, 0.108], ["N", 0.1667, 0.6667, 0.1213], ["N", 0.3333, 1.0, 0.1213], ["N", 0.1667, 0.1667, 0.1213], ["N", 0.3333, 0.5, 0.1213], ["N", 0.5, 0.8333, 0.1213], ["N", 0.5, 0.3333, 0.1213], ["N", 0.6667, 0.6667, 0.1213], ["N", 0.8333, 1.0, 0.1213], ["N", 0.6667, 0.1667, 0.1213], ["N", 0.8333, 0.5, 0.1213], ["N", 0.0, 0.8333, 0.1213], ["N", 1.0, 0.3333, 0.1213], ["Ga", 0.1667, 0.6667, 0.162], ["Ga", 0.3333, 1.0, 0.162], ["Ga", 0.1667, 0.1667, 0.162], ["Ga", 0.3333, 0.5, 0.162], ["Ga", 0.5, 0.8333, 0.162], ["Ga", 0.5, 0.3333, 0.162], ["Ga", 0.6667, 0.6667, 0.162], ["Ga", 0.8333, 1.0, 0.162], ["Ga", 0.6667, 0.1667, 0.162], ["Ga", 0.8333, 0.5, 0.162], ["Ga", 0.0, 0.8333, 0.162], ["Ga", 1.0, 0.3333, 0.162], ["N", 0.0, 0.5, 0.1753], ["N", 0.1667, 0.8333, 0.1753], ["N", 0.0, 0.0, 0.1753], ["N", 0.1667, 0.3333, 0.1753], ["N", 0.3333, 0.6667, 0.1753], ["N", 0.3333, 0.1667, 0.1753], ["N", 0.5, 0.5, 0.1753], ["N", 0.6667, 0.8333, 0.1753], ["N", 0.5, 0.0, 0.1753], ["N", 0.6667, 0.3333, 0.1753], ["N", 0.8333, 0.6667, 0.1753], ["N", 0.8333, 0.1667, 0.1753], ["Ga", 0.0, 0.5, 0.216], ["Ga", 0.1667, 0.8333, 0.216], ["Ga", 0.0, 0.0, 0.216], ["Ga", 0.1667, 0.3333, 0.216], ["Ga", 0.3333, 0.6667, 0.216], ["Ga", 0.3333, 0.1667, 0.216], ["Ga", 0.5, 0.5, 0.216], ["Ga", 0.6667, 0.8333, 0.216], ["Ga", 0.5, 0.0, 0.216], ["Ga", 0.6667, 0.3333, 0.216], ["Ga", 0.8333, 0.6667, 0.216], ["Ga", 0.8333, 0.1667, 0.216], ["N", 0.1667, 0.6667, 0.2293], ["N", 0.3333, 1.0, 0.2293], ["N", 0.1667, 0.1667, 0.2293], ["N", 0.3333, 0.5, 0.2293], ["N", 0.5, 0.8333, 0.2293], ["N", 0.5, 0.3333, 0.2293], ["N", 0.6667, 0.6667, 0.2293], ["N", 0.8333, 1.0, 0.2293], ["N", 0.6667, 0.1667, 0.2293], ["N", 0.8333, 0.5, 0.2293], ["N", 0.0, 0.8333, 0.2293], ["N", 1.0, 0.3333, 0.2293], ["H", 0.3333, 1.0, 0.2505], ["H", 0.1667, 0.1667, 0.2505], ["H", 0.3333, 0.5, 0.2505], ["H", 0.5, 0.8333, 0.2505], ["H", 0.6667, 0.6667, 0.2505], ["H", 0.6667, 0.1667, 0.2505], ["H", 0.8333, 0.5, 0.2505], ["H", 0.0, 0.8333, 0.2505], ["H", 1.0, 0.3333, 0.2505], ["O", 0.1927, 0.3446, 0.6219], ["O", 0.0094, 0.5252, 0.6219], ["Zr", 0.833, 0.6274, 0.8241], ["Ca", 0.7023, 0.0964, 0.7671], ["O", 0.1413, 0.9389, 0.9065], ["Ca", 0.7426, 0.3, 0.8143], ["O", 0.1582, 0.6703, 0.9068], ["O", 0.0328, 0.334, 0.7416], ["Ca", 0.0043, 0.1038, 0.9314], ["O", 0.5216, 0.1265, 0.7911], ["O", 0.3854, 0.4452, 0.856], ["O", 0.0528, 0.4475, 0.8556], ["Ca", 0.5922, 0.5581, 0.8817], ["O", 0.9042, 0.205, 0.9599], ["Ca", 0.1823, 0.175, 0.6461], ["Zr", 0.2578, 0.8652, 0.884], ["Ca", 0.1566, 0.6381, 0.8231], ["O", 0.0229, 0.0586, 0.8482], ["Ca", 0.028, 0.7458, 0.9403], ["O", 0.459, 0.5467, 0.777], ["Ca", 0.4937, 0.1522, 0.6464], ["O", 0.9438, 0.544, 0.8015], ["O", 0.3401, 0.7757, 0.858], ["O", 0.8105, 0.2166, 0.6784], ["O", 0.3512, 0.1787, 0.6216], ["O", 0.6156, 0.8803, 0.9623], ["O", 0.7427, 0.4477, 0.8504], ["Ca", 0.5562, 0.344, 0.766], ["O", 0.0605, 0.7375, 0.6758], ["O", 0.8145, 0.6424, 0.9615], ["O", 0.8014, 0.6336, 0.9075], ["O", 0.2138, 0.9954, 0.7481], ["Zr", 0.4233, 0.7021, 0.7679], ["Zr", 0.3679, 0.9825, 0.7633], ["Ca", 0.2392, 0.12, 0.7098], ["Ca", 0.1981, 0.6179, 0.7128], ["Ca", 0.7235, 0.7764, 0.9392], ["O", 0.9209, 0.8145, 0.8], ["O", 0.5513, 0.5091, 0.9608], ["O", 0.0136, 0.5991, 0.7381], ["Ca", 0.8337, 0.0402, 0.6472], ["O", 0.5247, 0.3652, 0.9101], ["Ca", 0.6025, 0.2456, 0.8789], ["O", 0.8762, 0.7833, 0.7321], ["O", 0.358, 0.2926, 0.7401], ["Zr", 0.4429, 0.4375, 0.7064], ["Ca", 0.8049, 0.905, 0.7097], ["Ca", 0.8253, 0.9391, 0.818], ["O", 0.2919, 0.2084, 0.9623], ["Ca", 0.242, 0.223, 0.8713], ["Ca", 0.288, 0.4906, 0.6554], ["Ca", 0.6548, 0.2817, 0.7076], ["Zr", 0.5099, 0.823, 0.644], ["O", 0.5332, 0.0784, 0.7339], ["Ca", 0.9236, 0.2116, 0.8525], ["Ca", 0.3845, 0.7644, 0.9385], ["O", 0.5062, 0.5535, 0.6706], ["O", 0.3228, 0.0387, 0.8575], ["Ca", 0.3258, 0.0608, 0.9378], ["Ca", 0.6401, 0.4924, 0.646], ["O", 0.2024, 0.555, 0.7805], ["Ca", 0.5025, 0.8866, 0.7109], ["Ca", 0.0362, 0.7929, 0.7627], ["O", 0.7806, 0.3499, 0.9125], ["Ca", 0.1364, 0.9464, 0.8261], ["Ca", 0.3621, 0.4138, 0.9364], ["Ca", 0.5148, 0.587, 0.8212], ["O", 0.6645, 0.836, 0.6209], ["O", 0.73, 0.7238, 0.8457], ["O", 0.6432, 0.9014, 0.6762], ["Zr", 0.1553, 0.6814, 0.6487], ["O", 0.8089, 0.66, 0.622], ["O", 0.2431, 0.3166, 0.6874], ["O", 0.3363, 0.8003, 0.7442], ["O", 0.8336, 0.1495, 0.8066], ["Zr", 0.6983, 0.459, 0.9368], ["O", 0.9801, 0.5334, 0.9621], ["Ca", 0.242, 0.3834, 0.7603], ["O", 0.9883, 0.0442, 0.6823], ["O", 0.456, 0.2462, 0.6858], ["Zr", 0.9823, 0.4556, 0.7653], ["O", 0.3388, 0.7528, 0.674], ["O", 0.9979, 0.0144, 0.6215], ["O", 0.7727, 0.3279, 0.7633], ["O", 0.1605, 0.827, 0.6223], ["O", 0.6736, 0.5244, 0.7977], ["O", 0.0285, 0.7429, 0.852], ["O", 0.6349, 0.4844, 0.7262], ["O", 0.8089, 0.955, 0.9046], ["Ca", 0.7057, 0.1469, 0.9389], ["Zr", 0.8649, 0.3647, 0.6488], ["Ca", 0.9773, 0.8331, 0.6442], ["Ca", 0.0219, 0.2704, 0.6969], ["O", 0.6357, 0.2815, 0.9623], ["O", 0.6228, 0.8423, 0.7459], ["O", 0.7764, 0.4489, 0.6737], ["O", 0.5159, 0.8033, 0.8029], ["O", 0.8512, 0.2119, 0.6212], ["Ca", 0.0624, 0.4365, 0.9366], ["Ca", 0.923, 0.8583, 0.8803], ["Ca", 0.2668, 0.544, 0.8787], ["O", 0.6658, 0.1033, 0.8574], ["O", 0.5053, 0.979, 0.6238], ["O", 0.2529, 0.8689, 0.7977], ["O", 0.9586, 0.9365, 0.9607], ["O", 0.1637, 0.3161, 0.9079], ["O", 0.3315, 0.6674, 0.6225], ["Ca", 0.9344, 0.5337, 0.8808], ["O", 0.6788, 0.3306, 0.6235], ["O", 0.2431, 0.8608, 0.9628], ["Ca", 0.8763, 0.6173, 0.7061], ["O", 0.366, 0.5601, 0.7259], ["Ca", 0.4635, 0.9647, 0.8277], ["Ca", 0.5948, 0.8956, 0.8843], ["Ca", 0.6918, 0.6674, 0.7589], ["O", 0.4888, 0.6734, 0.9061], ["O", 0.4376, 0.9639, 0.9093], ["O", 0.0784, 0.4802, 0.6717], ["O", 0.276, 0.5621, 0.9626]]}, "definitions": "The barrier for holes is the channel's valence edge less the insulator's, and that for electrons is the insulator's conduction edge less the channel's. By our own rule, the glass's valence edge passes over one filled level for every 20 anions, which in oxides usually puts it 0.2 to 0.7 eV under the highest, and with nitrogen can put it further. Its conduction edge passes over up to as many empty levels that are spread over fewer than ten atoms.", "run_times": ["r²SCAN and HSE06 on the channel's crystal (4 atoms): 11 s on 16 vCPUs (Intel Xeon).", "melt, quench and vibrations of the glass with PET-MAD, 6 runs (110 atoms): 1,122 to 1,325 s each on 4 vCPUs (Intel Xeon).", "r²SCAN relaxation of the glass in the DFT code, 6 runs (110 atoms): 124 to 864 s each on 16 vCPUs (AMD EPYC, Intel Xeon).", "levels of the glass in the DFT code, once with HSE06 and twice with dielectric-dependent PBE0, 6 runs (110 atoms): 253 to 514 s each on 16 vCPUs (AMD EPYC, Intel Xeon).", "melt and quench of the insulator on the channel with PET-MAD, 10 runs (287 atoms): 592 to 1,613 s each on 16 vCPUs (AMD EPYC, Intel Xeon).", "r²SCAN relaxation of the stack in the DFT code, 10 runs (377 atoms): 356 to 778 s each on 16 vCPUs (AMD EPYC, Intel Xeon)."]}